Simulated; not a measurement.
{"formula": "Cu3Mg(OH)6Cl2", "space_group": "P-3m1", "property": "relaxed structure and ground state", "method": {"name": "r²SCANh", "program": "dft", "in_general": "The crystal is relaxed with density functional theory in a plane-wave PAW code, using r²SCANh, a hybrid of r²SCAN with a tenth of exact exchange, with spin. DFT starts from a learned potential's guess (PET-MAD or PET-OMat) where that lies near the starting structure, and from the starting structure too where the guess goes far. A few collinear magnetic orders are tried wherever a moment survives, and the relaxation keeps the starting symmetry unless such an order lowers it. All this is at 0 K, for perfectly ordered crystals, without zero-point energy, spin–orbit coupling, a Hubbard U or long-range dispersion forces. Here r²SCAN relaxes each crystal first and searches its magnetic orders. r²SCANh then relaxes it again on a coarser k-mesh, and its energy is corrected to the usual mesh by the change that r²SCAN shows between the two. That leaves an error of about 2 meV per atom in an insulator, and up to 20 in a metal. Where both functionals give a crystal no moments and a gap of over 0.15 eV, and r²SCAN shows that the coarser mesh displaces its structure, that is corrected in the same way."}, "values": {"volume_Å3_per_atom": 10.76, "density_g_per_cm3": 3.33, "formation_energy_eV_per_atom": -1.247, "band_gap_eV": 2.91, "least_direct_gap_eV": 3.07, "magnetic_order": "ferromagnetic", "net_spin_moment_μB_per_formula_unit": 3.0, "largest_atomic_spin_moment_μB": 0.74}, "structure": {"cell": {"a": 6.225, "c": 5.771}, "sites": [["Cu", "3e", 0.5, 0, 0], ["Mg", "1a", 0, 0, 0], ["O", "6i", 0.1761, 0.8239, 0.1553], ["H", "6i", 0.1995, 0.8005, 0.3173], ["Cl", "2d", "1/3", "2/3", 0.6308]], "relaxed_in": "r²SCANh", "starting_structure": "a measured one from the Crystallography Open Database", "before_relaxation": {"space_group": "P-3m1", "cell": {"a": 6.273, "c": 5.747}, "sites": [["Cu", "3e", 0.5, 0, 0], ["Mg", "1a", 0, 0, 0], ["O", "6i", 0.1759, 0.8241, 0.1558], ["H", "6i", 0.203, 0.797, 0.283], ["Cl", "2d", "1/3", "2/3", 0.6364]]}}, "measured": ["Measured at 293 K: a = 6.273 Å and c = 5.747 Å (Malcherek and Schlüter, Acta Crystallographica B, 2007; COD 2102738). The relaxed volume is 1.1% smaller. In the measured cell, the relaxed fractional coordinates put every atom but H within 0.04 Å of its measured place, and every H within 0.21 Å. A measured place of H is often rough, above all where it was found with X-rays, which hardly see H and put it too near the atom that it is bonded to."], "notes_on_the_results": {"notes": ["Relaxed Cu₃Mg(OH)₆Cl₂: space group P-3m1, 18 atoms in the primitive cell, 10.76 Å³ per atom, 3.33 g/cm³", "Neighbours: Cu has 4 O at 1.96 Å and 2 Cl at 2.79 Å [CuO₄Cl₂ octahedron, uneven bonds, angles 83 to 97°]. Mg has 6 O at 2.10 Å. O has 1 H at 0.97 Å, 2 Cu at 1.96 Å and 1 Mg at 2.10 Å. H has 1 O at 0.97 Å, and faces 1 Cl at 2.31 Å (O–H···Cl 157°). Cl has 3 H at 2.31 Å on other atoms and 3 Cu at 2.79 Å. The shortest Cu–Cu distance is 3.11 Å and Cu–Mg 3.11 Å.", "The strongest bonds, judged by their lengths, form layers, and the shortest contact between those is H–Cl at 2.31 Å. Between atoms other than H it is O–Cl at 3.23 Å.", "DFT ends in this structure both from the starting structure and from a learned potential's guess. Those two relaxations were in r²SCAN, from whose result r²SCANh went on.", "Formation energy: −1.247 eV per atom, from fcc Cu (space group Fm-3m), hcp Mg (space group P6_3/mmc), O₂ molecules, H₂ molecules and Cl₂ molecules.", "Magnetism: undecided, since r²SCANh can't rank its best parallel and opposed orders. The results here are for the one that is ferromagnetic, with a net moment of 3.00 μB per formula unit (μ₀M = 0.181 T). The moments within atomic spheres, whose radii are about 0.4 of each atom's shortest bond and so grow with it, are Cu 0.74, O 0.06 μB. r²SCAN searched the magnetic orders from eight collinear starts, and its best with opposed spins was then relaxed in r²SCANh too. In r²SCANh that lies within 0.1 meV per Cu of parallel spins, which is too little to rank them. In r²SCAN itself, the best order with opposed spins lies 0.1 meV per Cu above parallel spins.", "r²SCAN had relaxed the crystal to 10.78 Å³ per atom.", "Band gap (r²SCANh): 2.91 eV, from the top of the valence bands at Γ in the majority spin to the bottom of the conduction bands at M in the other. The least direct gap within one spin is 3.07 eV, at M. On this structure r²SCAN's gap is 1.31 eV, and its least direct gap within one spin is 1.52 eV."]}, "run_times": {"this_calculation": ["r²SCAN single point, 9 runs: from 6 s (18 atoms, 36 k-points, spin-polarised) to 32 s (36 atoms, 24 k-points, spin-polarised, light settings) on 4 vCPUs (AMD EPYC), summing to 2.4 min.", "r²SCAN single point, 5 runs (36 atoms, spin-polarised): from 7 s (24 k-points, light settings) to 32 s (144 k-points) on 16 vCPUs, summing to 61 s.", "r²SCAN relaxation, 5 runs (spin-polarised): from 7 s (18 atoms, 180 k-points, 2 steps) to 32 s (36 atoms, 144 k-points, 2 steps) on 16 vCPUs, summing to 83 s.", "r²SCANh single point, 3 runs (spin-polarised): from 22 s (18 atoms, 36 k-points) to 41 s (36 atoms, 18 k-points) on 16 vCPUs, summing to 87 s.", "PBEsol+U single point, 4 runs (spin-polarised): from 5 s (18 atoms, 18 k-points) to 10 s (36 atoms, 9 k-points) on 4 vCPUs (AMD EPYC), summing to 30 s.", "PBEsol+U search for the lowest filling of the orbitals, 2 runs (spin-polarised, light settings): 5 s (18 atoms, 18 k-points) and 7 s (36 atoms, 9 k-points) on 4 vCPUs (AMD EPYC).", "r²SCANh single point, 2 runs (spin-polarised): 90 s (18 atoms, 36 k-points) and 99 s (36 atoms, 18 k-points) on 16 vCPUs.", "r²SCANh relaxation, 2 runs (spin-polarised, 5 steps): 51 s (18 atoms, 36 k-points) and 72 s (36 atoms, 18 k-points) on 16 vCPUs (AMD EPYC).", "r²SCAN single point with band energies, 2 runs (18 atoms, 180 k-points, spin-polarised): 13 s (bands at 9 k-points) and 20 s (bands at 58 k-points) on 16 vCPUs (Intel Xeon).", "Together these used 2.8 vCPU-hours."]}}